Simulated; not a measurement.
{"formula": "Ba6Se3SBr2", "space_group": "C2/m", "property": "Bader charges", "method": {"name": "r²SCAN+rVV10, with Bader's analysis of the density", "program": "our DFT code", "known_error": "In our tests on over 100 crystals, our DFT code's and VASP's mean charges of an element differed by 0.01 e in the median, and by about 0.3 e at most, in perchlorates, where our DFT code's match a calculation with all the electrons."}, "notes": ["A Bader charge is not an oxidation state: in a salt it's usually smaller, and in an alloy it also counts how the atoms share the space.", "Our own script averages the atoms' charges, and gives any maximum of the density on a bond between two like atoms of a non-metal or metalloid to those atoms.", "Electrons between the atoms, as in an electride, count as an atom's unless the density has a maximum there."], "structure": {"cell": {"a": 8.032, "b": 13.918, "c": 7.963, "beta": 109.61}, "sites": [["Ba", "4i", 0.2676, 0, 0.7575], ["Ba", "8j", 0.2449, 0.3405, 0.7567], ["Se", "2a", 0, 0, 0], ["Se", "4g", 0, 0.3291, 0], ["S", "2d", 0, 0.5, 0.5], ["Br", "4h", 0, 0.1661, 0.5]], "relaxed_in": "r²SCAN+rVV10", "starting_structure": "a calculated one from the Alexandria database"}, "values": {"mean_charges_e": {"Ba": 1.33, "Se": -1.52, "S": -1.57, "Br": -0.92}, "mean_basin_volumes_Å3": {"Ba": 29.3, "Se": 41.9, "S": 38.8, "Br": 39.4}}, "ground_state": {"method": "r²SCAN+rVV10", "program": "our DFT code", "energy_above_hull_meV_per_atom": 4, "magnetic_order": "none"}, "run_times": {"this_property": ["Our DFT code, r²SCAN+rVV10 single point with Bader charges (12 atoms, 252 k-points): 49 s on 16 vCPUs (Intel Xeon)."]}}